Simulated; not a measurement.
{"material": "amorphous Zr₀.₇La₀.₃O₁.₅₉N₀.₁₈ on 4H-SiC", "family": "amorphous insulators on GaN and silicon carbide", "design": {"channel": "4H-SiC", "host": "Zr", "guest": "La", "share": 0.3, "nitrogen": 0.1}, "what": "one periodic stack of amorphous Zr₀.₇La₀.₃O₁.₅₉N₀.₁₈ and 4H-SiC(0001), with two interfaces", "formula": "La10Zr23C120H24N6O64Si120", "method": "Quenched from the melt with the learned potential PET-MAD, and partly relaxed in r²SCAN with the channel's inner planes held. The barriers use this stack's line-up, HSE06 edges for the channel, and dielectric-dependent PBE0 edges for the vibrating glass. The channel is two mirrored halves, whose backs are capped with hydrogen and face each other across a gap.", "check_against_measurements": {"summary": "Barriers for holes were compared with 18 photoemission values from three groups, mostly of simple oxides on GaN. A change of insulator within one group's values was 0.63 eV off, against 1.03 eV for predicting no change, but among the metal oxides alone it was hardly better than predicting no change. Barriers for electrons failed the same check (1.6 eV off, no better than no change), and oxynitrides, the interface's own dipole and the other properties are unchecked.", "properties": {"barrier for holes": {"bar": "missed, with an error in a change of 0.63 eV, where 0.5 was allowed and predicting no change gives 1.03", "least_change_taken_as_resolved": "0.65 eV"}}, "failed": {"barrier for electrons": "an error in a change of 1.63 eV, against a bar of 0.50 and 1.60 for predicting no change"}}, "known_limit": "Against 12 measured cases on GaN and SiC, ten of this method's conduction edges were within about 0.8 eV, as often high as low. MgO's was about 3 eV too low, and that of an oxide of Al and Ti 1.5 eV too high. So a change in the barrier for electrons between insulators was no better than predicting none.", "caveats": ["By our own rule, a cell is partly crystallised if its cations' strongest Bragg peak is over half a perfect crystal's. Glassy ones have 0.15 to 0.4 of it, and some lie between.", "The hybrid's gaps of these glasses can miss those of real films by about 2 eV either way. Silica's is 9.9 eV against a measured 8.9 (Afanas'ev and Stesmans, 2000), and MgO's barriers on GaN are 2.3 eV for holes and 0.1 for electrons, against a measured 1.2 and 2.8 (Supardan and colleagues, 2019)."], "quench_ps": 13.8, "partly_crystallised": false, "strongest_bragg_peak_of_the_cations": 0.288, "barriers_ev": {"electrons": -0.258, "holes": 1.833}, "r2scan_gap_at_one_k_point_ev": 2.391, "largest_force_left_ev_angstrom": 0.04, "structure_from_learned_potential": {"lattice_angstrom": [[9.228, 5.328, 0.0], [-9.228, 5.328, 0.0], [0.0, 0.0, 44.837]], "sites_fractional": [["Si", 0.0019, 0.5038, 0.6104], ["Si", 0.1638, 0.8361, 0.6131], ["Si", 0.9961, 0.0021, 0.6129], ["Si", 0.1641, 0.3363, 0.6104], ["Si", 0.3344, 0.6667, 0.6113], ["Si", 0.3266, 0.1698, 0.6116], ["Si", 0.4973, 0.4973, 0.6115], ["Si", 0.665, 0.8322, 0.6097], ["Si", 0.4992, 0.001, 0.612], ["Si", 0.6667, 0.3346, 0.6107], ["Si", 0.8324, 0.666, 0.6128], ["Si", 0.8305, 0.1693, 0.6105], ["C", 0.1683, 0.6711, 0.5979], ["C", 0.3307, 0.0024, 0.5987], ["C", 0.1615, 0.1676, 0.5974], ["C", 0.3325, 0.4999, 0.5969], ["C", 0.4987, 0.8341, 0.5973], ["C", 0.4977, 0.3316, 0.5975], ["C", 0.666, 0.6647, 0.5976], ["C", 0.8317, 0.0016, 0.5972], ["C", 0.6645, 0.1676, 0.5969], ["C", 0.8338, 0.5021, 0.5974], ["C", 0.9969, 0.8346, 0.5985], ["C", 0.9983, 0.3357, 0.5969], ["Si", 0.1671, 0.6679, 0.5554], ["Si", 0.3327, 0.0004, 0.5558], ["Si", 0.1656, 0.1665, 0.5552], ["Si", 0.3333, 0.4999, 0.555], ["Si", 0.4995, 0.8335, 0.5551], ["Si", 0.4993, 0.3326, 0.5552], ["Si", 0.6669, 0.6661, 0.5553], ["Si", 0.8334, 0.0003, 0.5551], ["Si", 0.666, 0.1666, 0.555], ["Si", 0.8335, 0.5007, 0.5551], ["Si", 0.9992, 0.8335, 0.5558], ["Si", 0.9997, 0.3337, 0.5548], ["C", 0.1667, 0.5, 0.5411], ["C", 0.3333, 0.8333, 0.5411], ["C", 0.1667, 1.0, 0.5411], ["C", 0.3333, 0.3333, 0.5411], ["C", 0.5, 0.6667, 0.5411], ["C", 0.5, 0.1667, 0.5411], ["C", 0.6667, 0.5, 0.5411], ["C", 0.8333, 0.8333, 0.5411], ["C", 0.6667, 1.0, 0.5411], ["C", 0.8333, 0.3333, 0.5411], ["C", 0.0, 0.6667, 0.5411], ["C", 0.0, 0.1667, 0.5411], ["Si", 0.1667, 0.5, 0.4989], ["Si", 0.3333, 0.8333, 0.4989], ["Si", 0.1667, 1.0, 0.4989], ["Si", 0.3333, 0.3333, 0.4989], ["Si", 0.5, 0.6667, 0.4989], ["Si", 0.5, 0.1667, 0.4989], ["Si", 0.6667, 0.5, 0.4989], ["Si", 0.8333, 0.8333, 0.4989], ["Si", 0.6667, 1.0, 0.4989], ["Si", 0.8333, 0.3333, 0.4989], ["Si", 0.0, 0.6667, 0.4989], ["Si", 0.0, 0.1667, 0.4989], ["C", 0.1667, 0.6667, 0.4848], ["C", 0.3333, 0.0, 0.4848], ["C", 0.1667, 0.1667, 0.4848], ["C", 0.3333, 0.5, 0.4848], ["C", 0.5, 0.8333, 0.4848], ["C", 0.5, 0.3333, 0.4848], ["C", 0.6667, 0.6667, 0.4848], ["C", 0.8333, 0.0, 0.4848], ["C", 0.6667, 0.1667, 0.4848], ["C", 0.8333, 0.5, 0.4848], ["C", 0.0, 0.8333, 0.4848], ["C", 0.0, 0.3333, 0.4848], ["Si", 0.1667, 0.6667, 0.4427], ["Si", 0.3333, 0.0, 0.4427], ["Si", 0.1667, 0.1667, 0.4427], ["Si", 0.3333, 0.5, 0.4427], ["Si", 0.5, 0.8333, 0.4427], ["Si", 0.5, 0.3333, 0.4427], ["Si", 0.6667, 0.6667, 0.4427], ["Si", 0.8333, 0.0, 0.4427], ["Si", 0.6667, 0.1667, 0.4427], ["Si", 0.8333, 0.5, 0.4427], ["Si", 0.0, 0.8333, 0.4427], ["Si", 0.0, 0.3333, 0.4427], ["C", 1.0, 0.5, 0.4288], ["C", 0.1667, 0.8333, 0.4288], ["C", 0.0, 0.0, 0.4288], ["C", 0.1667, 0.3333, 0.4288], ["C", 0.3333, 0.6667, 0.4288], ["C", 0.3333, 0.1667, 0.4288], ["C", 0.5, 0.5, 0.4288], ["C", 0.6667, 0.8333, 0.4288], ["C", 0.5, 1.0, 0.4288], ["C", 0.6667, 0.3333, 0.4288], ["C", 0.8333, 0.6667, 0.4288], ["C", 0.8333, 0.1667, 0.4288], ["Si", 1.0, 0.5, 0.3866], ["Si", 0.1667, 0.8333, 0.3866], ["Si", 0.0, 0.0, 0.3866], ["Si", 0.1667, 0.3333, 0.3866], ["Si", 0.3333, 0.6667, 0.3866], ["Si", 0.3333, 0.1667, 0.3866], ["Si", 0.5, 0.5, 0.3866], ["Si", 0.6667, 0.8333, 0.3866], ["Si", 0.5, 1.0, 0.3866], ["Si", 0.6667, 0.3333, 0.3866], ["Si", 0.8333, 0.6667, 0.3866], ["Si", 0.8333, 0.1667, 0.3866], ["C", 0.1667, 0.6667, 0.3725], ["C", 0.3333, 0.0, 0.3725], ["C", 0.1667, 0.1667, 0.3725], ["C", 0.3333, 0.5, 0.3725], ["C", 0.5, 0.8333, 0.3725], ["C", 0.5, 0.3333, 0.3725], ["C", 0.6667, 0.6667, 0.3725], ["C", 0.8333, 0.0, 0.3725], ["C", 0.6667, 0.1667, 0.3725], ["C", 0.8333, 0.5, 0.3725], ["C", 0.0, 0.8333, 0.3725], ["C", 0.0, 0.3333, 0.3725], ["H", 0.1667, 0.6667, 0.3486], ["H", 0.3333, 0.0, 0.3486], ["H", 0.1667, 0.1667, 0.3486], ["H", 0.3333, 0.5, 0.3486], ["H", 0.5, 0.8333, 0.3486], ["H", 0.5, 0.3333, 0.3486], ["H", 0.6667, 0.6667, 0.3486], ["H", 0.8333, 0.0, 0.3486], ["H", 0.6667, 0.1667, 0.3486], ["H", 0.8333, 0.5, 0.3486], ["H", 0.0, 0.8333, 0.3486], ["H", 0.0, 0.3333, 0.3486], ["Si", 0.0025, 0.5026, 0.9993], ["Si", 0.1715, 0.8363, 0.9983], ["Si", 0.9992, 0.0033, 0.9992], ["Si", 0.1708, 0.3345, 0.9997], ["Si", 0.3325, 0.6671, 0.9978], ["Si", 0.3337, 0.1683, 0.0], ["Si", 0.5043, 0.5032, 0.9997], ["Si", 0.6695, 0.8316, 0.9994], ["Si", 0.5082, 0.9978, 0.0005], ["Si", 0.6637, 0.3305, 0.0011], ["Si", 0.8351, 0.6625, 0.9994], ["Si", 0.838, 0.1761, 0.0007], ["C", 0.1681, 0.6688, 0.0133], ["C", 0.3384, 0.0011, 0.0131], ["C", 0.1661, 0.1667, 0.0142], ["C", 0.3362, 0.502, 0.013], ["C", 0.5012, 0.8287, 0.0134], ["C", 0.5001, 0.3354, 0.0141], ["C", 0.6711, 0.6671, 0.0138], ["C", 0.8329, 0.0025, 0.0132], ["C", 0.6683, 0.1675, 0.015], ["C", 0.8341, 0.4976, 0.0139], ["C", 0.0016, 0.8346, 0.0119], ["C", 0.0068, 0.339, 0.0139], ["Si", 0.1671, 0.6671, 0.0556], ["Si", 0.334, 0.9998, 0.0556], ["Si", 0.1662, 0.1667, 0.0561], ["Si", 0.3337, 0.5005, 0.0557], ["Si", 0.4999, 0.832, 0.0558], ["Si", 0.4999, 0.3339, 0.0562], ["Si", 0.6674, 0.6667, 0.056], ["Si", 0.8331, 0.0003, 0.0558], ["Si", 0.6667, 0.1667, 0.0566], ["Si", 0.8337, 0.4997, 0.0561], ["Si", 0.0004, 0.8336, 0.0553], ["Si", 0.0016, 0.3347, 0.0561], ["C", 0.1667, 0.5, 0.0701], ["C", 0.3333, 0.8333, 0.0701], ["C", 0.1667, 1.0, 0.0701], ["C", 0.3333, 0.3333, 0.0701], ["C", 0.5, 0.6667, 0.0701], ["C", 0.5, 0.1667, 0.0701], ["C", 0.6667, 0.5, 0.0701], ["C", 0.8333, 0.8333, 0.0701], ["C", 0.6667, 1.0, 0.0701], ["C", 0.8333, 0.3333, 0.0701], ["C", 0.0, 0.6667, 0.0701], ["C", 0.0, 0.1667, 0.0701], ["Si", 0.1667, 0.5, 0.1123], ["Si", 0.3333, 0.8333, 0.1123], ["Si", 0.1667, 1.0, 0.1123], ["Si", 0.3333, 0.3333, 0.1123], ["Si", 0.5, 0.6667, 0.1123], ["Si", 0.5, 0.1667, 0.1123], ["Si", 0.6667, 0.5, 0.1123], ["Si", 0.8333, 0.8333, 0.1123], ["Si", 0.6667, 1.0, 0.1123], ["Si", 0.8333, 0.3333, 0.1123], ["Si", 0.0, 0.6667, 0.1123], ["Si", 0.0, 0.1667, 0.1123], ["C", 0.1667, 0.6667, 0.1264], ["C", 0.3333, 0.0, 0.1264], ["C", 0.1667, 0.1667, 0.1264], ["C", 0.3333, 0.5, 0.1264], ["C", 0.5, 0.8333, 0.1264], ["C", 0.5, 0.3333, 0.1264], ["C", 0.6667, 0.6667, 0.1264], ["C", 0.8333, 0.0, 0.1264], ["C", 0.6667, 0.1667, 0.1264], ["C", 0.8333, 0.5, 0.1264], ["C", 0.0, 0.8333, 0.1264], ["C", 0.0, 0.3333, 0.1264], ["Si", 0.1667, 0.6667, 0.1685], ["Si", 0.3333, 0.0, 0.1685], ["Si", 0.1667, 0.1667, 0.1685], ["Si", 0.3333, 0.5, 0.1685], ["Si", 0.5, 0.8333, 0.1685], ["Si", 0.5, 0.3333, 0.1685], ["Si", 0.6667, 0.6667, 0.1685], ["Si", 0.8333, 0.0, 0.1685], ["Si", 0.6667, 0.1667, 0.1685], ["Si", 0.8333, 0.5, 0.1685], ["Si", 0.0, 0.8333, 0.1685], ["Si", 0.0, 0.3333, 0.1685], ["C", 1.0, 0.5, 0.1824], ["C", 0.1667, 0.8333, 0.1824], ["C", 0.0, 0.0, 0.1824], ["C", 0.1667, 0.3333, 0.1824], ["C", 0.3333, 0.6667, 0.1824], ["C", 0.3333, 0.1667, 0.1824], ["C", 0.5, 0.5, 0.1824], ["C", 0.6667, 0.8333, 0.1824], ["C", 0.5, 1.0, 0.1824], ["C", 0.6667, 0.3333, 0.1824], ["C", 0.8333, 0.6667, 0.1824], ["C", 0.8333, 0.1667, 0.1824], ["Si", 1.0, 0.5, 0.2246], ["Si", 0.1667, 0.8333, 0.2246], ["Si", 0.0, 0.0, 0.2246], ["Si", 0.1667, 0.3333, 0.2246], ["Si", 0.3333, 0.6667, 0.2246], ["Si", 0.3333, 0.1667, 0.2246], ["Si", 0.5, 0.5, 0.2246], ["Si", 0.6667, 0.8333, 0.2246], ["Si", 0.5, 1.0, 0.2246], ["Si", 0.6667, 0.3333, 0.2246], ["Si", 0.8333, 0.6667, 0.2246], ["Si", 0.8333, 0.1667, 0.2246], ["C", 0.1667, 0.6667, 0.2387], ["C", 0.3333, 0.0, 0.2387], ["C", 0.1667, 0.1667, 0.2387], ["C", 0.3333, 0.5, 0.2387], ["C", 0.5, 0.8333, 0.2387], ["C", 0.5, 0.3333, 0.2387], ["C", 0.6667, 0.6667, 0.2387], ["C", 0.8333, 0.0, 0.2387], ["C", 0.6667, 0.1667, 0.2387], ["C", 0.8333, 0.5, 0.2387], ["C", 0.0, 0.8333, 0.2387], ["C", 0.0, 0.3333, 0.2387], ["H", 0.1667, 0.6667, 0.2626], ["H", 0.3333, 0.0, 0.2626], ["H", 0.1667, 0.1667, 0.2626], ["H", 0.3333, 0.5, 0.2626], ["H", 0.5, 0.8333, 0.2626], ["H", 0.5, 0.3333, 0.2626], ["H", 0.6667, 0.6667, 0.2626], ["H", 0.8333, 0.0, 0.2626], ["H", 0.6667, 0.1667, 0.2626], ["H", 0.8333, 0.5, 0.2626], ["H", 0.0, 0.8333, 0.2626], ["H", 0.0, 0.3333, 0.2626], ["O", 0.9333, 0.6531, 0.7054], ["O", 0.4732, 0.4946, 0.8439], ["La", 0.9658, 0.6402, 0.7606], ["Zr", 0.436, 0.8405, 0.7271], ["O", 0.2477, 0.2153, 0.7822], ["Zr", 0.5089, 0.4127, 0.8799], ["O", 0.1831, 0.3352, 0.9621], ["O", 0.996, 0.0184, 0.9623], ["O", 0.3247, 0.3352, 0.9063], ["O", 0.9144, 0.3376, 0.8592], ["O", 0.4948, 0.6244, 0.7325], ["O", 0.9815, 0.4242, 0.7004], ["O", 0.075, 0.8895, 0.7599], ["O", 0.8257, 0.1672, 0.647], ["Zr", 0.8415, 0.4732, 0.6783], ["O", 0.9972, 0.5122, 0.9621], ["O", 0.5037, 0.007, 0.6481], ["O", 0.3099, 0.1814, 0.6486], ["O", 0.8367, 0.6576, 0.6505], ["O", 0.2307, 0.0466, 0.9075], ["Zr", 0.26, 0.6031, 0.7992], ["La", 0.4576, 0.1023, 0.934], ["O", 0.9816, 0.5806, 0.9063], ["Zr", 0.263, 0.9925, 0.869], ["Zr", 0.3433, 0.5079, 0.9357], ["O", 0.4084, 0.5113, 0.7919], ["O", 0.7145, 0.2355, 0.9093], ["O", 0.5173, 0.6279, 0.9058], ["La", 0.9433, 0.2901, 0.805], ["O", 0.9397, 0.1481, 0.7652], ["Zr", 0.808, 0.4336, 0.9329], ["O", 0.0122, 0.1726, 0.9043], ["O", 0.6678, 0.83, 0.6463], ["O", 0.5328, 0.9947, 0.9644], ["O", 0.6766, 0.3419, 0.6474], ["Zr", 0.0102, 0.8431, 0.6806], ["Zr", 0.0118, 0.3099, 0.7332], ["O", 0.0096, 0.5072, 0.6475], ["O", 0.4194, 0.2822, 0.7364], ["O", 0.0598, 0.17, 0.8426], ["Zr", 0.7989, 0.0046, 0.6732], ["O", 0.7494, 0.6061, 0.7834], ["La", 0.7822, 0.0402, 0.9309], ["La", 0.624, 0.2457, 0.754], ["O", 0.3434, 0.2044, 0.8529], ["O", 0.4018, 0.7713, 0.8271], ["Zr", 0.1811, 0.5207, 0.6776], ["O", 0.8753, 0.369, 0.7595], ["Zr", 0.3529, 0.4279, 0.7472], ["Zr", 0.6838, 0.1889, 0.8626], ["O", 0.7235, 0.0009, 0.8729], ["O", 0.4738, 0.0272, 0.8632], ["Zr", 0.7022, 0.6778, 0.9321], ["Zr", 0.2647, 0.0613, 0.7542], ["La", 0.7932, 0.924, 0.7486], ["O", 0.6895, 0.1415, 0.8163], ["Zr", 0.6278, 0.651, 0.8101], ["N", 0.3175, 0.658, 0.959], ["La", 0.5932, 0.6496, 0.6839], ["N", 0.326, 0.1693, 0.9624], ["O", 0.8245, 0.6405, 0.9624], ["O", 0.513, 0.521, 0.9624], ["O", 0.1951, 0.4397, 0.8337], ["O", 0.4966, 0.4909, 0.6475], ["O", 0.6223, 0.9023, 0.7034], ["O", 0.2903, 0.8291, 0.8987], ["O", 0.9505, 0.134, 0.7044], ["O", 0.6845, 0.3337, 0.7061], ["La", 0.4691, 0.7881, 0.8755], ["O", 0.6492, 0.8356, 0.7938], ["O", 0.4019, 0.0113, 0.7247], ["O", 0.654, 0.3223, 0.9644], ["O", 0.2099, 0.5212, 0.9021], ["O", 0.1592, 0.3418, 0.6475], ["O", 0.6535, 0.36, 0.8567], ["O", 0.8378, 0.8545, 0.907], ["O", 0.8474, 0.2038, 0.9651], ["O", 0.8286, 0.8395, 0.6992], ["O", 0.1785, 0.8328, 0.9614], ["O", 0.0556, 0.8738, 0.858], ["Zr", 0.1531, 0.1904, 0.679], ["Zr", 0.8863, 0.9362, 0.8649], ["N", 0.7589, 0.7444, 0.8469], ["O", 0.3322, 0.6516, 0.6476], ["O", 0.3578, 0.7731, 0.7695], ["Zr", 0.1685, 0.6836, 0.9323], ["La", 0.4742, 0.1528, 0.6789], ["La", 0.8847, 0.6035, 0.8623], ["O", 0.6808, 0.8247, 0.9624], ["O", 0.0642, 0.5814, 0.8035], ["O", 0.2676, 0.6889, 0.7059], ["N", 0.2147, 0.3766, 0.7081], ["Zr", 0.5248, 0.9496, 0.7972], ["O", 0.411, 0.0575, 0.7841], ["O", 0.6216, 0.0137, 0.7568], ["O", 0.1658, 0.4367, 0.7658], ["Zr", 0.0868, 0.3377, 0.8759], ["Zr", 0.1673, 0.1539, 0.936], ["Zr", 0.2809, 0.3052, 0.8224], ["N", 0.6983, 0.5114, 0.9067], ["N", 0.9904, 0.0087, 0.6522], ["O", 0.1678, 0.0348, 0.7034], ["O", 0.1499, 0.8397, 0.6497]]}, "structure_after_r2scan": {"lattice_angstrom": [[9.228, 5.328, 0.0], [-9.228, 5.328, 0.0], [0.0, 0.0, 44.837]], "sites_fractional": [["Si", 0.0018, 0.5016, 0.6104], ["Si", 0.164, 0.8339, 0.6128], ["Si", 0.9962, 0.0003, 0.6129], ["Si", 0.1645, 0.3346, 0.6103], ["Si", 0.3335, 0.665, 0.6112], ["Si", 0.3276, 0.1684, 0.6115], ["Si", 0.4968, 0.496, 0.6116], ["Si", 0.6641, 0.8307, 0.6097], ["Si", 0.499, 0.9998, 0.6121], ["Si", 0.6668, 0.3332, 0.611], ["Si", 0.8321, 0.664, 0.6128], ["Si", 0.8301, 0.1673, 0.6107], ["C", 0.1675, 0.6691, 0.5978], ["C", 0.3308, 0.0008, 0.5986], ["C", 0.1622, 0.1663, 0.5974], ["C", 0.3323, 0.4987, 0.5968], ["C", 0.4982, 0.8328, 0.5974], ["C", 0.4982, 0.3309, 0.5976], ["C", 0.6657, 0.6636, 0.5978], ["C", 0.8315, 0.0, 0.5972], ["C", 0.6645, 0.1664, 0.597], ["C", 0.8338, 0.5005, 0.5976], ["C", 0.997, 0.833, 0.5985], ["C", 0.9982, 0.3337, 0.597], ["Si", 0.167, 0.6675, 0.5554], ["Si", 0.3328, 0.0001, 0.5558], ["Si", 0.1656, 0.1662, 0.5552], ["Si", 0.3333, 0.4996, 0.555], ["Si", 0.4994, 0.8333, 0.5552], ["Si", 0.4995, 0.3325, 0.5553], ["Si", 0.6668, 0.6658, 0.5554], ["Si", 0.8334, 0.0, 0.5551], ["Si", 0.666, 0.1664, 0.5551], ["Si", 0.8335, 0.5003, 0.5552], ["Si", 0.9991, 0.8332, 0.5558], ["Si", 0.9996, 0.3333, 0.5549], ["C", 0.1667, 0.5, 0.5411], ["C", 0.3333, 0.8333, 0.5411], ["C", 0.1667, 1.0, 0.5411], ["C", 0.3333, 0.3333, 0.5411], ["C", 0.5, 0.6667, 0.5411], ["C", 0.5, 0.1667, 0.5411], ["C", 0.6667, 0.5, 0.5411], ["C", 0.8333, 0.8333, 0.5411], ["C", 0.6667, 1.0, 0.5411], ["C", 0.8333, 0.3333, 0.5411], ["C", 0.0, 0.6667, 0.5411], ["C", 0.0, 0.1667, 0.5411], ["Si", 0.1667, 0.5, 0.4989], ["Si", 0.3333, 0.8333, 0.4989], ["Si", 0.1667, 1.0, 0.4989], ["Si", 0.3333, 0.3333, 0.4989], ["Si", 0.5, 0.6667, 0.4989], ["Si", 0.5, 0.1667, 0.4989], ["Si", 0.6667, 0.5, 0.4989], ["Si", 0.8333, 0.8333, 0.4989], ["Si", 0.6667, 1.0, 0.4989], ["Si", 0.8333, 0.3333, 0.4989], ["Si", 0.0, 0.6667, 0.4989], ["Si", 0.0, 0.1667, 0.4989], ["C", 0.1667, 0.6667, 0.4848], ["C", 0.3333, 0.0, 0.4848], ["C", 0.1667, 0.1667, 0.4848], ["C", 0.3333, 0.5, 0.4848], ["C", 0.5, 0.8333, 0.4848], ["C", 0.5, 0.3333, 0.4848], ["C", 0.6667, 0.6667, 0.4848], ["C", 0.8333, 0.0, 0.4848], ["C", 0.6667, 0.1667, 0.4848], ["C", 0.8333, 0.5, 0.4848], ["C", 0.0, 0.8333, 0.4848], ["C", 0.0, 0.3333, 0.4848], ["Si", 0.1667, 0.6667, 0.4427], ["Si", 0.3333, 0.0, 0.4427], ["Si", 0.1667, 0.1667, 0.4427], ["Si", 0.3333, 0.5, 0.4427], ["Si", 0.5, 0.8333, 0.4427], ["Si", 0.5, 0.3333, 0.4427], ["Si", 0.6667, 0.6667, 0.4427], ["Si", 0.8333, 0.0, 0.4427], ["Si", 0.6667, 0.1667, 0.4427], ["Si", 0.8333, 0.5, 0.4427], ["Si", 0.0, 0.8333, 0.4427], ["Si", 0.0, 0.3333, 0.4427], ["C", 1.0, 0.5, 0.4288], ["C", 0.1667, 0.8333, 0.4288], ["C", 0.0, 0.0, 0.4288], ["C", 0.1667, 0.3333, 0.4288], ["C", 0.3333, 0.6667, 0.4288], ["C", 0.3333, 0.1667, 0.4288], ["C", 0.5, 0.5, 0.4288], ["C", 0.6667, 0.8333, 0.4288], ["C", 0.5, 1.0, 0.4288], ["C", 0.6667, 0.3333, 0.4288], ["C", 0.8333, 0.6667, 0.4288], ["C", 0.8333, 0.1667, 0.4288], ["Si", 1.0, 0.5, 0.3866], ["Si", 0.1667, 0.8333, 0.3866], ["Si", 0.0, 0.0, 0.3866], ["Si", 0.1667, 0.3333, 0.3866], ["Si", 0.3333, 0.6667, 0.3866], ["Si", 0.3333, 0.1667, 0.3866], ["Si", 0.5, 0.5, 0.3866], ["Si", 0.6667, 0.8333, 0.3866], ["Si", 0.5, 1.0, 0.3866], ["Si", 0.6667, 0.3333, 0.3866], ["Si", 0.8333, 0.6667, 0.3866], ["Si", 0.8333, 0.1667, 0.3866], ["C", 0.1667, 0.6667, 0.3725], ["C", 0.3333, 0.0, 0.3725], ["C", 0.1667, 0.1667, 0.3725], ["C", 0.3333, 0.5, 0.3725], ["C", 0.5, 0.8333, 0.3725], ["C", 0.5, 0.3333, 0.3725], ["C", 0.6667, 0.6667, 0.3725], ["C", 0.8333, 0.0, 0.3725], ["C", 0.6667, 0.1667, 0.3725], ["C", 0.8333, 0.5, 0.3725], ["C", 0.0, 0.8333, 0.3725], ["C", 0.0, 0.3333, 0.3725], ["H", 0.1667, 0.6667, 0.3486], ["H", 0.3333, 0.0, 0.3486], ["H", 0.1667, 0.1667, 0.3486], ["H", 0.3333, 0.5, 0.3486], ["H", 0.5, 0.8333, 0.3486], ["H", 0.5, 0.3333, 0.3486], ["H", 0.6667, 0.6667, 0.3486], ["H", 0.8333, 0.0, 0.3486], ["H", 0.6667, 0.1667, 0.3486], ["H", 0.8333, 0.5, 0.3486], ["H", 0.0, 0.8333, 0.3486], ["H", 0.0, 0.3333, 0.3486], ["Si", 0.0008, 0.5012, 0.9997], ["Si", 0.17, 0.835, 0.9984], ["Si", 0.9991, 0.0026, 0.9993], ["Si", 0.1701, 0.3335, 0.9997], ["Si", 0.3307, 0.6658, 0.9982], ["Si", 0.3343, 0.168, 0.9997], ["Si", 0.5033, 0.5026, 1.0], ["Si", 0.6696, 0.8308, 0.9996], ["Si", 0.5076, 0.9965, 0.0004], ["Si", 0.663, 0.3294, 0.0016], ["Si", 0.8335, 0.6612, 0.9995], ["Si", 0.837, 0.1747, 0.0008], ["C", 0.1666, 0.668, 0.0135], ["C", 0.3377, 0.0001, 0.0128], ["C", 0.1663, 0.166, 0.0141], ["C", 0.3351, 0.501, 0.0132], ["C", 0.5009, 0.828, 0.0134], ["C", 0.4997, 0.335, 0.0142], ["C", 0.6703, 0.6662, 0.014], ["C", 0.8331, 0.0021, 0.0134], ["C", 0.6675, 0.1663, 0.0151], ["C", 0.8331, 0.4968, 0.0141], ["C", 0.0006, 0.8337, 0.0118], ["C", 0.0061, 0.3378, 0.0138], ["Si", 0.1668, 0.6669, 0.0557], ["Si", 0.3341, 0.9998, 0.0555], ["Si", 0.1664, 0.1666, 0.056], ["Si", 0.3335, 0.5002, 0.0557], ["Si", 0.4998, 0.8317, 0.0558], ["Si", 0.4996, 0.3337, 0.0562], ["Si", 0.6672, 0.6664, 0.0561], ["Si", 0.8331, 0.0003, 0.0558], ["Si", 0.6665, 0.1663, 0.0566], ["Si", 0.8334, 0.4995, 0.0562], ["Si", 0.0001, 0.8334, 0.0553], ["Si", 0.0016, 0.3345, 0.0561], ["C", 0.1667, 0.5, 0.0701], ["C", 0.3333, 0.8333, 0.0701], ["C", 0.1667, 1.0, 0.0701], ["C", 0.3333, 0.3333, 0.0701], ["C", 0.5, 0.6667, 0.0701], ["C", 0.5, 0.1667, 0.0701], ["C", 0.6667, 0.5, 0.0701], ["C", 0.8333, 0.8333, 0.0701], ["C", 0.6667, 1.0, 0.0701], ["C", 0.8333, 0.3333, 0.0701], ["C", 0.0, 0.6667, 0.0701], ["C", 0.0, 0.1667, 0.0701], ["Si", 0.1667, 0.5, 0.1123], ["Si", 0.3333, 0.8333, 0.1123], ["Si", 0.1667, 1.0, 0.1123], ["Si", 0.3333, 0.3333, 0.1123], ["Si", 0.5, 0.6667, 0.1123], ["Si", 0.5, 0.1667, 0.1123], ["Si", 0.6667, 0.5, 0.1123], ["Si", 0.8333, 0.8333, 0.1123], ["Si", 0.6667, 1.0, 0.1123], ["Si", 0.8333, 0.3333, 0.1123], ["Si", 0.0, 0.6667, 0.1123], ["Si", 0.0, 0.1667, 0.1123], ["C", 0.1667, 0.6667, 0.1264], ["C", 0.3333, 0.0, 0.1264], ["C", 0.1667, 0.1667, 0.1264], ["C", 0.3333, 0.5, 0.1264], ["C", 0.5, 0.8333, 0.1264], ["C", 0.5, 0.3333, 0.1264], ["C", 0.6667, 0.6667, 0.1264], ["C", 0.8333, 0.0, 0.1264], ["C", 0.6667, 0.1667, 0.1264], ["C", 0.8333, 0.5, 0.1264], ["C", 0.0, 0.8333, 0.1264], ["C", 0.0, 0.3333, 0.1264], ["Si", 0.1667, 0.6667, 0.1685], ["Si", 0.3333, 0.0, 0.1685], ["Si", 0.1667, 0.1667, 0.1685], ["Si", 0.3333, 0.5, 0.1685], ["Si", 0.5, 0.8333, 0.1685], ["Si", 0.5, 0.3333, 0.1685], ["Si", 0.6667, 0.6667, 0.1685], ["Si", 0.8333, 0.0, 0.1685], ["Si", 0.6667, 0.1667, 0.1685], ["Si", 0.8333, 0.5, 0.1685], ["Si", 0.0, 0.8333, 0.1685], ["Si", 0.0, 0.3333, 0.1685], ["C", 1.0, 0.5, 0.1824], ["C", 0.1667, 0.8333, 0.1824], ["C", 0.0, 0.0, 0.1824], ["C", 0.1667, 0.3333, 0.1824], ["C", 0.3333, 0.6667, 0.1824], ["C", 0.3333, 0.1667, 0.1824], ["C", 0.5, 0.5, 0.1824], ["C", 0.6667, 0.8333, 0.1824], ["C", 0.5, 1.0, 0.1824], ["C", 0.6667, 0.3333, 0.1824], ["C", 0.8333, 0.6667, 0.1824], ["C", 0.8333, 0.1667, 0.1824], ["Si", 1.0, 0.5, 0.2246], ["Si", 0.1667, 0.8333, 0.2246], ["Si", 0.0, 0.0, 0.2246], ["Si", 0.1667, 0.3333, 0.2246], ["Si", 0.3333, 0.6667, 0.2246], ["Si", 0.3333, 0.1667, 0.2246], ["Si", 0.5, 0.5, 0.2246], ["Si", 0.6667, 0.8333, 0.2246], ["Si", 0.5, 1.0, 0.2246], ["Si", 0.6667, 0.3333, 0.2246], ["Si", 0.8333, 0.6667, 0.2246], ["Si", 0.8333, 0.1667, 0.2246], ["C", 0.1667, 0.6667, 0.2387], ["C", 0.3333, 0.0, 0.2387], ["C", 0.1667, 0.1667, 0.2387], ["C", 0.3333, 0.5, 0.2387], ["C", 0.5, 0.8333, 0.2387], ["C", 0.5, 0.3333, 0.2387], ["C", 0.6667, 0.6667, 0.2387], ["C", 0.8333, 0.0, 0.2387], ["C", 0.6667, 0.1667, 0.2387], ["C", 0.8333, 0.5, 0.2387], ["C", 0.0, 0.8333, 0.2387], ["C", 0.0, 0.3333, 0.2387], ["H", 0.1667, 0.6667, 0.2626], ["H", 0.3333, 0.0, 0.2626], ["H", 0.1667, 0.1667, 0.2626], ["H", 0.3333, 0.5, 0.2626], ["H", 0.5, 0.8333, 0.2626], ["H", 0.5, 0.3333, 0.2626], ["H", 0.6667, 0.6667, 0.2626], ["H", 0.8333, 0.0, 0.2626], ["H", 0.6667, 0.1667, 0.2626], ["H", 0.8333, 0.5, 0.2626], ["H", 0.0, 0.8333, 0.2626], ["H", 0.0, 0.3333, 0.2626], ["O", 0.9357, 0.6483, 0.7053], ["O", 0.4813, 0.4829, 0.8438], ["La", 0.9665, 0.6312, 0.7614], ["Zr", 0.4417, 0.8395, 0.7269], ["O", 0.2511, 0.2037, 0.7826], ["Zr", 0.5048, 0.3854, 0.8779], ["O", 0.184, 0.3337, 0.9622], ["O", 0.9982, 0.0199, 0.9624], ["O", 0.3156, 0.3401, 0.9036], ["O", 0.9236, 0.3315, 0.8599], ["O", 0.5114, 0.6036, 0.733], ["O", 0.9857, 0.4218, 0.7009], ["O", 0.0732, 0.882, 0.7597], ["O", 0.8263, 0.164, 0.6473], ["Zr", 0.8434, 0.4677, 0.6784], ["O", 0.9937, 0.51, 0.9625], ["O", 0.5028, 0.0059, 0.6483], ["O", 0.3115, 0.1777, 0.6487], ["O", 0.8366, 0.6547, 0.6506], ["O", 0.2384, 0.0532, 0.9072], ["Zr", 0.2678, 0.5967, 0.7996], ["La", 0.4641, 0.1046, 0.9338], ["O", 0.9721, 0.5787, 0.9069], ["Zr", 0.2602, 0.9789, 0.8703], ["Zr", 0.3442, 0.5107, 0.936], ["O", 0.4107, 0.5004, 0.7923], ["O", 0.7212, 0.2335, 0.9102], ["O", 0.5193, 0.6539, 0.9097], ["La", 0.9494, 0.2865, 0.806], ["O", 0.9461, 0.1454, 0.7658], ["Zr", 0.8051, 0.4282, 0.9337], ["O", 0.0126, 0.1673, 0.9046], ["O", 0.667, 0.8286, 0.6464], ["O", 0.5309, 0.9915, 0.9641], ["O", 0.6762, 0.3394, 0.6477], ["Zr", 0.0118, 0.8373, 0.6801], ["Zr", 0.0163, 0.3062, 0.7336], ["O", 0.0097, 0.5033, 0.6476], ["O", 0.4185, 0.2681, 0.7363], ["O", 0.0681, 0.1667, 0.8426], ["Zr", 0.8005, 0.001, 0.6731], ["O", 0.7503, 0.5815, 0.7853], ["La", 0.7864, 0.0356, 0.9317], ["La", 0.6283, 0.2433, 0.7549], ["O", 0.3482, 0.1917, 0.8519], ["O", 0.4084, 0.7711, 0.8272], ["Zr", 0.1827, 0.5143, 0.677], ["O", 0.8791, 0.3642, 0.7603], ["Zr", 0.357, 0.4173, 0.7471], ["Zr", 0.6951, 0.1823, 0.864], ["O", 0.7252, 0.9936, 0.8741], ["O", 0.4827, 0.0354, 0.8719], ["Zr", 0.6995, 0.6729, 0.9321], ["Zr", 0.2678, 0.0523, 0.7546], ["La", 0.8065, 0.9224, 0.7479], ["O", 0.6921, 0.1271, 0.8178], ["Zr", 0.6315, 0.6394, 0.8096], ["N", 0.3105, 0.6534, 0.9596], ["La", 0.5959, 0.6458, 0.6837], ["N", 0.3289, 0.1709, 0.9619], ["O", 0.8212, 0.637, 0.9626], ["O", 0.51, 0.5194, 0.9628], ["O", 0.2038, 0.4364, 0.8345], ["O", 0.4936, 0.4876, 0.6477], ["O", 0.625, 0.894, 0.7037], ["O", 0.272, 0.8161, 0.8971], ["O", 0.9478, 0.1291, 0.7051], ["O", 0.6873, 0.3283, 0.7066], ["La", 0.466, 0.7893, 0.8768], ["O", 0.6541, 0.8234, 0.7921], ["O", 0.4009, 0.0029, 0.7243], ["O", 0.652, 0.319, 0.9649], ["O", 0.2031, 0.5208, 0.9037], ["O", 0.1598, 0.3377, 0.6476], ["O", 0.6633, 0.3529, 0.8558], ["O", 0.8421, 0.8465, 0.9069], ["O", 0.846, 0.2014, 0.9652], ["O", 0.8322, 0.8363, 0.699], ["O", 0.1748, 0.8305, 0.9615], ["O", 0.0532, 0.8651, 0.8587], ["Zr", 0.1552, 0.1852, 0.6785], ["Zr", 0.8868, 0.9264, 0.8651], ["N", 0.7622, 0.7369, 0.846], ["O", 0.3301, 0.6496, 0.6474], ["O", 0.3677, 0.7634, 0.7691], ["Zr", 0.1609, 0.6781, 0.9329], ["La", 0.4744, 0.1502, 0.6794], ["La", 0.8838, 0.5965, 0.8617], ["O", 0.6842, 0.8238, 0.9629], ["O", 0.0715, 0.575, 0.804], ["O", 0.2803, 0.6779, 0.7063], ["N", 0.2164, 0.3679, 0.7082], ["Zr", 0.5345, 0.9411, 0.7962], ["O", 0.4146, 0.0459, 0.7839], ["O", 0.6294, 0.0125, 0.7562], ["O", 0.1711, 0.4312, 0.7661], ["Zr", 0.1006, 0.3368, 0.8771], ["Zr", 0.1689, 0.1537, 0.9361], ["Zr", 0.2815, 0.2933, 0.8225], ["N", 0.6784, 0.4934, 0.9079], ["N", 0.9904, 0.0045, 0.6522], ["O", 0.1685, 0.0282, 0.7026], ["O", 0.1503, 0.8343, 0.6494]]}, "definitions": "The barrier for holes is the channel's valence edge less the insulator's, and that for electrons is the insulator's conduction edge less the channel's. By our own rule, the glass's valence edge passes over one filled level for every 20 anions, which in oxides usually puts it 0.2 to 0.7 eV under the highest, and with nitrogen can put it further. Its conduction edge passes over up to as many empty levels that are spread over fewer than ten atoms.", "run_times": ["r²SCAN and HSE06 on the channel's crystal (8 atoms): 8 s on 16 vCPUs (Intel Xeon).", "melt, quench and vibrations of the glass with PET-MAD, 6 runs (94 atoms): 1,586 to 2,469 s each on 4 vCPUs (AMD EPYC).", "r²SCAN relaxation of the glass in the DFT code, 6 runs (94 atoms): 248 to 371 s each on 16 vCPUs (Intel Xeon).", "levels of the glass in the DFT code, once with HSE06 and twice with dielectric-dependent PBE0, 6 runs (94 atoms): 337 to 538 s each on 16 vCPUs (Intel Xeon).", "melt and quench of the insulator on the channel with PET-MAD, 10 runs (271 atoms): 1,190 to 2,723 s each on 16 vCPUs (AMD EPYC).", "r²SCAN relaxation of the stack in the DFT code, 10 runs (367 atoms): 217 to 417 s each on 16 vCPUs (Intel Xeon)."]}